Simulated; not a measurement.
{"formula": "SrCa6Ir", "space_group": "C2/c", "property": "Bader charges", "method": {"name": "r²SCAN, with Bader's analysis of the density", "program": "our DFT code", "known_error": "In our tests on over 100 crystals, our DFT code's and VASP's mean charges of an element differed by 0.01 e in the median, and by about 0.3 e at most, in perchlorates, where our DFT code's match a calculation with all the electrons."}, "notes": ["Sites are numbered by element in the order of the structure's list, and are given only where an element's atoms differ by 0.05 e or more.", "A Bader charge is not an oxidation state: in a salt it's usually smaller, and in an alloy it also counts how the atoms share the space.", "Our own script averages the atoms' charges, and gives any maximum of the density on a bond between two like atoms of a non-metal or metalloid to those atoms.", "The values leave out spin–orbit coupling."], "caution": "Some of these results are doubtful; see the notes after them.", "values": {"mean_charges_e": null}, "structure": {"cell": {"a": 13.891, "b": 6.966, "c": 13.726, "beta": 102.12}, "sites": [["Sr", "4e", 0, 0.0859, 0.25], ["Ca", "8f", 0.0776, 0.4084, 0.8974], ["Ca", "8f", 0.1506, 0.0748, 0.5371], ["Ca", "8f", 0.2137, 0.4167, 0.1718], ["Ir", "4c", 0.25, 0.25, 0]], "relaxed_in": "r²SCAN", "starting_structure": "a calculated one from the Alexandria database"}, "ground_state": {"method": "r²SCAN", "program": "our DFT code", "energy_above_hull_meV_per_atom": 21, "magnetic_order": "none"}, "notes_on_the_results": {"notes": ["A run for this analysis departs from the ground state's: a moment differs by 0.22 μB. So one of the two isn't converged, or they are in different states. For that reason its figures, which follow, don't count as the crystal's values.", "Bader charges, in e, as each element's mean: Sr +0.32, Ca +0.62 and Ir −4.04.", "Where an element's atoms differ, their charges by site are: Ca1 +0.52, Ca2 +0.59 and Ca3 +0.75.", "The atoms' regions have mean volumes, in Å³, of: Sr 46.7, Ca 33.6 and Ir 76.1.", "The remaining notes are on the crystal's structure and ground state.", "No moments are counted, by the atomic spheres and the net moment, but the run that gives the ground state's energy is spin-polarised, which the real crystal may not be. Its spin density's absolute value adds up to 0.12 μB per atom. Other results here may be for a state without spin."]}, "run_times": {"this_property": ["Our DFT code, r²SCAN single point with Bader charges, 2 runs (16 atoms, 147 k-points, spin-polarised): 2.9 to 3.3 min each on 16 vCPUs (AMD EPYC)."]}}